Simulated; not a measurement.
{"formula": "Tl2WCl6", "space_group": "I4/mmm", "property": "phonon spectrum", "method": {"name": "harmonic phonons by finite displacements in r²SCAN+U+rVV10", "program": "Our DFT code for the forces and phonopy 4.13 for the interpolation, with our own scripts for the force constants and sums", "known_error": "In our tests of r²SCAN, 11 of 136 crystals with a measured structure had an imaginary mode, and in 7 crystals whose lowest mode was at 20i to 73i cm⁻¹, VASP's lay within 9 cm⁻¹ of it."}, "notes": ["The force constants are from frozen waves at 6 distinct wavevectors, on a superlattice that is at least 13 Å across.", "Its magnetic state has less symmetry than its space group, as has any distortion that comes with it, which can split modes, and where it makes two kinds of one named point, the softer is listed.", "The LO–TO splitting is from Born charges and ε∞ found by perturbation theory in our DFT code with PBEsol+U, on the crystal as relaxed in PBEsol+U, with a U of 6.2 eV on W, so the longitudinal modes and the highest frequency are less sure than the rest.", "The zone's boundary is listed only where a wave doubles the cell.", "The dispersion's lines are in the reciprocal axes of the conventional cell, and run from Γ up to the wave that doubles the primitive cell. A point with * is interpolated, which is least sure for the lowest branches, and can make a real mode imaginary. At ζ = 0 the longitudinal modes have their shift for that direction. The moments make some equivalent directions unlike. Each line is only one of those, and its indices don't say which.", "A negative frequency is an imaginary one.", "Wavevectors q are in the reciprocal axes of the conventional cell.", "The vibrations are calculated without spin–orbit coupling, which can shift them with such heavy atoms.", "The remaining notes are on the crystal's structure and ground state.", "The magnetic orders were compared without spin–orbit coupling, which is strong on W, and can change which is lowest.", "r²SCAN+U+rVV10 can choose the wrong magnetic order, or give one to a crystal that really has none.", "With a U, an order of the d orbitals can distort a crystal far more than it really does."], "caution": "Some of these results are doubtful; see the notes after them.", "values": {"has_imaginary_modes": true, "most_imaginary_frequency_cm-1": -28, "most_imaginary_at": "Γ", "highest_frequency_cm-1": 357, "optical_frequencies_at_gamma_cm-1": [-28, 28, 28, 30, 31, 31, 34, 34, 40, 114, 114, 124, 146, 146, 149, 149, 165, 185, 287, 288, 296, 318, 318, 357], "frequencies_at_zone_boundary_cm-1": {"q = (0, 0, 1)": [-25, 23, 23, 29, 30, 30, 49, 49, 52, 72, 78, 78, 113, 113, 126, 136, 136, 148, 148, 167, 193, 287, 298, 301, 316, 316, 353], "q = (1/2, 0, 1/2)": [21, 24, 29, 31, 34, 38, 46, 46, 57, 60, 65, 71, 102, 126, 129, 140, 145, 148, 156, 173, 180, 291, 294, 301, 301, 341, 350], "q = (1/2, 1/2, 0)": [25, 26, 27, 29, 37, 37, 53, 54, 57, 69, 83, 90, 118, 121, 126, 136, 153, 156, 162, 163, 169, 289, 294, 316, 316, 321, 345]}, "dispersion_cm-1": {"(ζ, 0, 0)": {"ζ = 0": [-28, 0, 0, 0, 28, 28, 30, 31, 31, 34, 40, 60, 114, 116, 124, 146, 146, 149, 165, 169, 185, 287, 288, 296, 318, 337, 357], "ζ = 1/2*": [23, 26, 26, 32, 34, 39, 45, 52, 57, 58, 64, 66, 103, 126, 129, 141, 144, 146, 166, 166, 181, 290, 295, 299, 302, 341, 350], "ζ = 1": [-25, 23, 23, 29, 30, 30, 49, 49, 52, 72, 78, 78, 113, 113, 126, 136, 136, 148, 148, 167, 193, 287, 298, 301, 316, 316, 353]}, "(ζ, ζ, 0)": {"ζ = 0": [-28, 0, 0, 0, 28, 28, 30, 31, 31, 34, 40, 60, 114, 116, 124, 146, 146, 149, 165, 169, 185, 287, 288, 296, 318, 337, 357], "ζ = 1/4*": [21, 21, 28, 30, 33, 34, 42, 44, 45, 54, 61, 62, 118, 118, 125, 141, 151, 151, 164, 166, 178, 289, 295, 296, 317, 332, 353], "ζ = 1/2": [25, 26, 27, 29, 37, 37, 53, 54, 57, 69, 83, 90, 118, 121, 126, 136, 153, 156, 162, 163, 169, 289, 294, 316, 316, 321, 345]}, "(0, 0, ζ)": {"ζ = 0": [-28, 0, 0, 0, 28, 28, 30, 31, 31, 34, 34, 66, 114, 114, 124, 146, 146, 149, 149, 173, 185, 287, 288, 311, 318, 318, 357], "ζ = 1/2*": [-26, 19, 19, 29, 30, 30, 40, 41, 41, 57, 57, 66, 114, 114, 125, 140, 141, 149, 149, 170, 189, 287, 292, 307, 317, 317, 355], "ζ = 1": [-25, 23, 23, 29, 30, 30, 49, 49, 52, 72, 78, 78, 113, 113, 126, 136, 136, 148, 148, 167, 193, 287, 298, 301, 316, 316, 353]}}, "density_of_states": {"bin_width_cm-1": 20, "percent_of_modes": [1, 20, 14, 9, 1, 5, 8, 12, 7, 2, 0, 0, 0, 0, 10, 5, 3, 4], "percent_imaginary": 0.2}, "mean_frequency_cm-1": null, "zero_point_energy_meV_per_atom": null, "vibrational_entropy_J_per_K_mol_atoms": null, "isochoric_heat_capacity_J_per_K_mol_atoms": null}, "structure": {"cell": {"a": 6.8, "c": 10.164}, "sites": [["Tl", "4d", 0, 0.5, 0.25], ["W", "2a", 0, 0, 0], ["Cl", "4e", 0, 0, 0.239], ["Cl", "8h", 0.2467, 0.2467, 0]], "relaxed_in": "r²SCAN+U+rVV10 (U = 3 eV on W)", "starting_structure": "a calculated one from the Materials Project"}, "ground_state": {"method": "r²SCAN+U+rVV10", "program": "our DFT code", "energy_above_hull_meV_per_atom": 0, "magnetic_order": "antiferromagnetic"}, "notes_on_the_results": {"notes": ["There are imaginary modes at 2 of the 6 wavevectors that were calculated. The lowest calculated mode is 28i cm⁻¹ at Γ. It has 100% of its kinetic energy on Cl, and moves the atoms mostly perpendicular to c. Cl moves furthest. So the crystal would distort at 0 K, unless zero-point motion prevents it. Heat can make such a structure stable, which harmonic phonons can't show.", "The optical frequencies at Γ are without the shift of the longitudinal modes, which takes none above the highest.", "The sums over the modes don't count as values, since they need every mode to be real. With every imaginary mode, which is 0.2% of all, taken as a real one of the same size, the sums over the zone give a mean frequency of 137 cm⁻¹, a zero-point energy of 25.5 meV per atom, and at 298 K an entropy of 44.7 and a heat capacity of 23.6 J/(K·mol of atoms). The lowest gap in the spectrum runs from 90 to 102 cm⁻¹.", "The forces are those of its calculated antiferromagnetic order at 0 K.", "Its d or f orbitals are ordered, and how its modes split depends on which of their states the search found.", "The remaining notes are on the crystal's structure and ground state.", "The crystal's relaxation began in space group Fm-3m with 9 atoms in the primitive cell, and didn't keep that symmetry.", "The gap in r²SCAN+U+rVV10 may be too narrow, but a U on Mo or W can also open a gap in a crystal that is really a metal."]}, "run_times": {"this_property": ["Our DFT code, r²SCAN+U+rVV10 single point, 76 runs (spin-polarised): from 19 s (18 atoms, 64 k-points) to 1.7 min (36 atoms, 32 k-points) on 16 vCPUs (AMD EPYC), summing to 83 min.", "Our DFT code, PBEsol+U single point, 4 runs (18 atoms, spin-polarised): from 9 s (12 k-points, light settings) to 16 s (24 k-points) on 4 vCPUs (AMD EPYC), summing to 48 s.", "Our DFT code, PBEsol+U search for the lowest filling of the orbitals, 2 runs (18 atoms, 8 k-points, spin-polarised, light settings): 6 to 64 s each on 4 vCPUs (AMD EPYC).", "Our DFT code, PBEsol+U relaxation, 2 runs (18 atoms, spin-polarised): 13 s (24 k-points, 6 steps) and 16 s (90 k-points, 2 steps) on 16 vCPUs (AMD EPYC).", "Our DFT code, PBEsol+U single point with band energies, 3 runs (18 atoms, 90 k-points, spin-polarised): from 11 s (bands at 15 k-points) to 26 s (bands at 73 k-points) on 16 vCPUs (AMD EPYC), summing to 57 s.", "Our DFT code, PBEsol+U DFPT permittivity and Born charges with their ground state (18 atoms, 36 k-points, further k-points of its own for the field's response, spin-polarised): 92 s on 16 vCPUs (AMD EPYC).", "phonopy, phonon spectrum and thermal properties from given force constants (9 atoms): 3 s on 4 vCPUs (AMD EPYC).", "phonopy, phonon density of states from given force constants (9 atoms): 2 s on 4 vCPUs (AMD EPYC).", "phonopy, phonon dispersion from given force constants (9 atoms): 2 s on 4 vCPUs (AMD EPYC).", "Together these used 23 vCPU-hours."]}}